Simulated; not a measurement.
{"formula": "BaAuAl2", "space_group": "R-3m", "property": "plasma frequency and Fermi velocity", "method": {"name": "r²SCAN", "program": "The DFT code and BoltzTraP2 26.3.1", "known_error": "In our tests on 28 metals, its plasma frequencies missed the measured ones by 13% in the median and were mostly too high, most of all in the magnets Fe and FeSn, at 1.7 and 2.6 times the measured."}, "notes": ["BoltzTraP2 interpolated the bands from 213 irreducible k-points. The sums over the Fermi surface are at 300 K, without spin–orbit coupling. The plasma frequency is Drude's, unscreened. All electrons are taken to have one mean free path λ, which isn't calculated. Correlations that make electrons heavier are left out.", "These are the figures of the magnetic order that is given, and can change much with that order."], "caution": "The crystal's structure or ground state is in some doubt; see the notes after the results.", "values": {"plasma_frequency_eV": 4.15, "rms_fermi_velocity_1e5_m_per_s": 6.42, "resistivity_times_mean_free_path_1e-16_ohm_m2": 20.2, "lowest_plasma_frequency_eV": 2.8, "highest_plasma_frequency_eV": 4.67, "resistivity_times_mean_free_path_along_best_axis_1e-16_ohm_m2": 16.6, "resistivity_times_mean_free_path_along_worst_axis_1e-16_ohm_m2": 35.4, "spin_polarisation_of_current_percent": 2}, "structure": {"cell": {"a": 4.407, "c": 18.645}, "sites": [["Ba", "3a", 0, 0, 0], ["Au", "3b", 0, 0, 0.5], ["Al", "6c", 0, 0, 0.1988]], "relaxed_in": "r²SCAN", "starting_structure": "a calculated one from the Alexandria database"}, "ground_state": {"method": "r²SCAN", "program": "dft", "energy_above_hull_meV_per_atom": 53, "magnetic_order": "ferromagnetic"}, "notes_on_the_results": {"notes": ["The plasma frequency is 4.67 eV in the ab plane and 2.80 along c, with a root mean square of 4.15.", "The resistivity times λ is 16.6 × 10⁻¹⁶ Ω m² in the ab plane and 35.4 along c, with a harmonic mean of 20.2.", "The mean plasma frequency is 2.96 eV for the majority spin and 2.90 eV for the minority spin, which add in squares. In these sums the two spins have 0.19 and 0.22 states per eV and atom, with root-mean-square velocities of 6.73 and 6.13 × 10⁵ m/s. With one relaxation time, the current's spin polarisation is 2%, in favour of the majority spin.", "The remaining notes are on the crystal's structure and ground state.", "Another structure of this formula, one from Alexandria in space group Cmcm, lies 52 meV per atom below the crystal.", "DFT often gives a metal weak moments that the real one lacks, so this one's may not be real."]}, "run_times": {"this_property": ["r²SCAN single point with band energies, 3 runs (4 atoms, 2,646 k-points, spin-polarised): from 9 s (bands at 98 k-points) to 18 s (bands at 213 k-points) on 16 vCPUs, summing to 44 s.", "BoltzTraP2, band interpolation and Boltzmann transport, 2 runs (4 atoms, 8 bands): 14 s (213 irreducible k-points) and 17 s (98 irreducible k-points) on 4 vCPUs (AMD EPYC).", "Together these used 14 vCPU-minutes."]}}